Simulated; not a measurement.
{"formula": "CaAu2Zn2Ga2", "space_group": "R-3m", "property": "orbital make-up of the electronic states", "method": {"name": "r²SCAN, with Löwdin's projections of the states", "program": "our DFT code", "known_error": "In our tests on 61 crystals, our DFT code and VASP agreed within 0.05 eV on a centre and 1 point on a share nine times in ten, but another choice of orbitals often changes a share by 10 to 60% of itself, and typically moves a centre by 0.1 eV, or by 0.3 for an early metal's d and 0.7 for a metal's p."}, "notes": ["Our DFT code projects the states on free atoms' orbitals, made orthogonal by Löwdin's method, and our own script averages over energy, so counts and shares are approximate.", "A shell's centre is the mean energy of the middle 80% of its filled states, over all its element's atoms, and its marks are the means around their 10% and 90% points. Its count includes its share of the bonds, so a formally empty shell has one too.", "In our tests against measurement (in arXiv:1505.05245 and arXiv:2007.11150), r²SCAN put the d states of Zn and Cd 1.6 to 3.2 eV too high.", "Energies are from the Fermi level, and states are counted down to −12 eV, or −17 for Zn 3d, Ga 4s and Ga 4p. A shell may have gaps between its marks, so its centre is a mean and needn't be a level. Weight in a distant band can pull a mark far out, and the centre too.", "Densities of states are of both spins, and are converged to about 5%, except beside narrow peaks and in dips. Those at the Fermi level are averaged over about 0.1 eV, so beside a steep edge they take in its tail.", "The rest of the states lies in shells that aren't named, such as most elements' outer s, or in no orbital, as between the atoms. Most metals' empty p shells aren't projected on, so their neighbours' counts and shares take in part of that weight.", "The empty d shell of Ca is projected on for the shares, and not for the counts.", "The d shell of Ca is wide enough to take in part of the neighbours' states, so its weight at the Fermi level can be too high.", "These states are calculated without spin–orbit coupling, which would split Au 5d."], "structure": {"cell": {"a": 4.362, "c": 24.504}, "sites": [["Ca", "3a", 0, 0, 0], ["Au", "6c", 0, 0, 0.2436], ["Zn", "6c", 0, 0, 0.1359], ["Ga", "6c", 0, 0, 0.4121]], "relaxed_in": "r²SCAN", "starting_structure": "a calculated one from the Alexandria database"}, "values": {"filled_shells": {"Au 5d": {"electrons_per_atom": 9.6, "centre_eV": -5.42, "lower_mark_eV": -6.9, "upper_mark_eV": -4.3}, "Zn 3d": {"electrons_per_atom": 10.0, "centre_eV": -7.58, "lower_mark_eV": -7.9, "upper_mark_eV": -6.7}, "Ga 4s": {"electrons_per_atom": 1.5, "centre_eV": -6.53, "lower_mark_eV": -9.2, "upper_mark_eV": -1.9}, "Ga 4p": {"electrons_per_atom": 2.9, "centre_eV": -2.97, "lower_mark_eV": -7.0, "upper_mark_eV": -0.4}}, "states_at_the_fermi_level_per_eV_per_atom": 0.31, "mean_states_per_eV_per_atom_in_ranges_from_the_fermi_level": {"−1.5 to 0 eV": 0.37, "−0.3 to 0 eV": 0.36, "0 to 0.3 eV": 0.31, "0 to 1.5 eV": 0.31}, "shares_at_the_fermi_level_percent": {"Ga 4p": 44, "Ca 3d": 16, "Au 5d": 6, "Ga 4s": 3, "Zn 3d": 1, "the rest": 30}, "states_at_the_fermi_level_per_eV_per_atom_of_its_element": {"Ca 3d": 0.34, "Au 5d": 0.07, "Zn 3d": 0.007, "Ga 4s": 0.036, "Ga 4p": 0.48}}, "ground_state": {"method": "r²SCAN", "program": "our DFT code", "energy_above_hull_meV_per_atom": 53, "magnetic_order": "none"}, "notes_on_the_results": {"notes": ["Within 1.5 eV of the Fermi level the density of states, per eV and atom and averaged over about 0.1 eV, is highest (0.41) at +0.60 eV. Within 1.5 eV of the Fermi level it is lowest (0.16) at the upper end of that range."]}, "run_times": {"this_property": ["Our DFT code, r²SCAN single point with density of states, 2 runs (7 atoms, 10×10×10 k-mesh, 18×18×18 k-mesh for the density of states): 23 to 26 s each on 16 vCPUs (AMD EPYC).", "Of these, the runs added for the analysis of the shells (methods run: r²SCAN) used 6.1 vCPU-minutes.", "Of these, the runs added for the analysis of the Fermi level (methods run: r²SCAN) used 6.9 vCPU-minutes.", "A calculation may also rest on runs that weren't added for it."]}}